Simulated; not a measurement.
{"formula": "Mg6Ga5Bi", "space_group": "Cmmm", "property": "relaxed structure and formation energy", "method": {"name": "r²SCAN", "program": "dft", "known_error": "On alloys and other crystals with few anions or none in our tests, it missed measured formation enthalpies by 0.05 eV per atom and volumes by 1.5% on average. Its competing phases and elements may have used any of our builds. Put on one zero, their energies agreed within 0.13 meV per atom in nine of ten, but about one magnetic run in fifty ended in another state."}, "notes": ["A learned potential took the relaxation's first steps, and DFT finished it. No distortion of lower symmetry was looked for, except any that an order of spins or orbitals brings, so the crystal may be unstable against one.", "The values with spin–orbit coupling rest on a further run, with no atom moved. All the others leave it out.", "The hull is built from a list of measured and predicted phases of these elements, in the same method. Most of those were relaxed by a learned potential and then loosely by DFT, which in a few left the potential's cell as it was.", "Without spin–orbit coupling, which lowers free atoms of Tl, Pb, Bi and Po, the cohesive energy is too high.", "The states at the Fermi level are averaged over about 0.1 eV.", "A label such as Mg1 counts that element's sites, in the structure's order.", "The formation energy is relative to hcp Mg, α-Ga and rhombohedral Bi.", "Our list of phases has no other structure of this formula, so none was compared."], "structure": {"cell": {"a": 4.38, "b": 13.267, "c": 8.23}, "sites": [["Mg", "4k", 0, 0, 0.2303], ["Mg", "8n", 0, 0.3303, 0.2337], ["Ga", "2b", 0.5, 0, 0], ["Ga", "4i", 0, 0.1651, 0], ["Ga", "4j", 0, 0.1838, 0.5], ["Bi", "2c", 0.5, 0, 0.5]], "relaxed_in": "r²SCAN", "before_relaxation": {"source": "a calculated one from the Alexandria database", "space_group": "Cmmm", "cell": {"a": 4.422, "b": 13.547, "c": 8.279}, "sites": [["Mg", "4k", 0, 0, 0.2305], ["Mg", "8n", 0, 0.3301, 0.2345], ["Ga", "2b", 0.5, 0, 0], ["Ga", "4i", 0, 0.1642, 0], ["Ga", "4j", 0, 0.1825, 0.5], ["Bi", "2c", 0.5, 0, 0.5]]}}, "values": {"formation_energy_eV_per_atom": -0.099, "energy_above_hull_meV_per_atom": 102, "cohesive_energy_eV_per_atom": 2.33, "band_gap_eV": 0.0, "states_at_fermi_level_per_eV_per_atom": 0.36, "unenhanced_sommerfeld_coefficient_mJ_per_K2_per_mol_of_atoms": 0.85, "density_g_per_cm3": 4.88, "volume_Å3_per_atom": 19.93, "magnetic_order": "none", "formation_energy_with_spin_orbit_eV_per_atom": -0.093, "band_gap_with_spin_orbit_eV": 0.0, "states_at_fermi_level_with_spin_orbit_per_eV_per_atom": 0.36, "dimensions_of_bonding": 3, "is_polar": false, "nearest_neighbours_Å": {"Ga–Ga": 2.81, "Mg–Ga": 2.9, "Mg–Bi": 3.12}, "neighbours": {"Mg1": "6 Ga (4 at 2.90 and 2 at 3.30 Å), 2 Bi at 3.12 Å and 4 Mg at 3.14 Å", "Mg2": "7 Ga at 2.92 to 3.10 Å, 4 Mg (2 at 3.06 and 2 at 3.14 Å) and 1 Bi at 3.14 Å [cuboctahedron]", "Ga1": "8 Mg (4 at 2.90 and 4 at 2.96 Å) and 4 Ga at 3.10 Å [cuboctahedron]", "Ga2": "8 Mg (2 at 2.90 and 6 at 2.92 Å) and 4 Ga (2 at 3.10 and 2 at 3.14 Å) [cuboctahedron]", "Ga3": "2 Ga at 2.81 Å, 8 Mg (2 at 2.93, 4 at 3.10 and 2 at 3.30 Å) and 2 Bi at 3.28 Å [cuboctahedron]", "Bi": "8 Mg (4 at 3.12 and 4 at 3.14 Å) and 4 Ga at 3.28 Å [cuboctahedron]"}, "lowest_mixture_of_other_formulas": [{"formula": "MgGa", "space_group": "Cmcm", "share_of_atoms": 0.667, "formation_energy_eV_per_atom": -0.173, "structure_is_by_analogy": true}, {"formula": "Mg3Bi2", "space_group": "Ia-3", "share_of_atoms": 0.208, "formation_energy_eV_per_atom": -0.324, "structure_is_from": "the Materials Project"}, {"formula": "MgGa2", "space_group": "P6_3/mmc", "share_of_atoms": 0.125, "formation_energy_eV_per_atom": -0.149, "structure_is_from": "the Materials Project"}], "energy_above_that_mixture_meV_per_atom": 102}, "notes_on_the_results": {"notes": ["No moments survive from a start with parallel spins."]}, "run_times": {"relaxation_and_ground_state": ["The learned potential PET-MAD, first guess at the structure, which DFT may not use (12 atoms): 19 s on 4 vCPUs (Intel Xeon).", "r²SCAN single point, 3 runs (12 atoms): from 14 s (144 k-points, light settings) to 23 s (144 k-points, spin-polarised, light settings) on 4 vCPUs (AMD EPYC), summing to 57 s.", "r²SCAN single point (12 atoms, 400 k-points): 6 s on 16 vCPUs (AMD EPYC).", "r²SCAN relaxation, 2 runs (12 atoms): 12 s (144 k-points, 5 steps) and 17 s (400 k-points, 4 steps) on 16 vCPUs (AMD EPYC).", "r²SCAN single point with band energies (12 atoms, 225 k-points, bands at 168 k-points): 15 s on 16 vCPUs (AMD EPYC).", "r²SCAN single point with density of states (12 atoms, 96 k-points, 768-point k-mesh for the density of states): 12 s on 16 vCPUs (AMD EPYC).", "r²SCAN+SOC single point with density of states (12 atoms, 96 k-points, 768-point k-mesh for the density of states): 33 s on 16 vCPUs (AMD EPYC).", "Together these used 30 vCPU-minutes."]}}